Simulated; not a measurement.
{"formula": "C5H8N4O", "space_group": "P2_1/c", "property": "refractive index and optical absorption", "method": {"name": "r²SCAN+rVV10 by independent particles, moved to HSE06's gap, without excitons, local fields, phonons or spin–orbit coupling", "program": "dft", "known_error": "In our tests on three crystals of molecules or rare-gas atoms the refractive index was 6 to 9% too high, partly because their relaxed cells are denser than the measured ones."}, "notes": ["Local fields, which are strong in a molecule or a molecular ion, would lower the index most along its bonds, and can halve the birefringence, though they hardly changed a carbonate's.", "The onsets rest on HSE06's gap, which is too narrow in such crystals, and leave out excitons, which lower a real edge and so take back much of that error, or reverse it. In our two tests, that gap lay 0.3 and 0.4 eV above the measured edge of absorption.", "The remaining notes are on the crystal's structure and ground state.", "In a crystal of molecules, the gap in r²SCAN+rVV10 was typically 35 to 45% narrower than by G₀W₀ in our tests."], "structure": {"cell": {"a": 5.833, "b": 12.454, "c": 9.876, "beta": 112.5}, "sites": [["C", "4e", 0.01, 0.0267, 0.2132], ["C", "4e", 0.2195, 0.7363, 0.6103], ["C", "4e", 0.4349, 0.6679, 0.6381], ["C", "4e", 0.4639, 0.1178, 0.7258], ["C", "4e", 0.4669, 0.1477, 0.968], ["H", "4e", 0.0296, 0.167, 0.5381], ["H", "4e", 0.1277, 0.5308, 0.2377], ["H", "4e", 0.0755, 0.5491, 0.4018], ["H", "4e", 0.0855, 0.5539, 0.7229], ["H", "4e", 0.1254, 0.175, 0.3025], ["H", "4e", 0.1931, 0.7172, 0.9024], ["H", "4e", 0.3129, 0.1188, 0.2255], ["H", "4e", 0.3216, 0.0777, 0.3912], ["O", "4e", 0.1212, 0.7423, 0.7029], ["N", "4e", 0.1315, 0.7075, 0.9851], ["N", "4e", 0.2104, 0.1047, 0.289], ["N", "4e", 0.3815, 0.077, 0.6107], ["N", "4e", 0.3934, 0.1324, 0.0604]], "relaxed_in": "r²SCAN+rVV10", "starting_structure": "a measured one from the Crystallography Open Database"}, "values": {"refractive_index_at_long_wavelengths": 1.69, "electronic_permittivity": 2.85, "refractive_index_at_589_nm": 1.72, "refractive_index_at_589_nm_by_polarisation": {"along b": 1.59, "nearly perpendicular to the bc plane": 1.63, "at 5° from c": 1.91}, "birefringence_at_long_wavelengths": 0.299, "birefringence_at_589_nm": 0.322, "abbe_number": 32, "onset_of_direct_absorption_at_1_per_μm_eV": 5.17, "onset_above_band_gap_eV": 0.03, "onset_of_direct_absorption_at_10_per_μm_eV": 5.32, "direct_absorption_at_589_nm_per_μm": 0, "efficiency_of_an_ideal_solar_cell_0.5_μm_thick_by_direct_absorption_percent": 0.0}, "ground_state": {"method": "r²SCAN+rVV10", "program": "dft", "energy_above_hull_meV_per_atom": 177, "magnetic_order": "none"}, "notes_on_the_results": {"notes": ["Every transition is moved up by 0.97 eV, which makes the least direct gap 5.16 eV, as in HSE06. The band gap in HSE06 is 5.13 eV, and without phonons nothing is absorbed between the two.", "The transition across r²SCAN+rVV10's least direct gap, at Γ, is forbidden or nearly so: its Kane energy 2|p|²/m is under 0.01 eV. The first transition at that point whose mean Kane energy is 1 eV or more lies 0.79 eV higher.", "The polarisations' onsets lie close together: their spread, from where one reaches 1 per μm to where all do, is 0.06 eV.", "Up to 12 eV, the mean ε₂, smoothed by 0.1 eV, has 5 peaks, of which the lowest in energy and the most prominent are 0.67 at 5.4 eV, 5.2 at 6.3 eV, 3.2 at 8.3 eV and 2.5 at 9.9 eV."]}, "run_times": {"this_property": ["HSE06 single point with band energies (72 atoms, 8 k-points, bands at 5 k-points): 25 s on 32 vCPUs (Intel Xeon).", "r²SCAN+rVV10 single point with independent-particle optics (72 atoms, 36 k-points, 18-point k-mesh for the optics, 274 bands, k·p interpolation between the k-points): 80 s on 16 vCPUs (Intel Xeon).", "r²SCAN+rVV10 single point with independent-particle optics (72 atoms, 36 k-points, 1 k-point for the optics, 106 empty bands): 58 s on 16 vCPUs (Intel Xeon).", "Together these used 50 vCPU-minutes."]}}